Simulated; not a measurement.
{"formula": "Ca2NiPdZn", "space_group": "Imm2", "property": "phonon-limited electrical resistivity", "method": {"name": "Harmonic phonons and their coupling to the electrons by linear response in r²SCAN, without spin–orbit coupling, and then the Boltzmann equation, whose result our own script scales to the converged plasma energy", "program": "dft", "known_error": "In our tests it gave 0.35 to 1.6 times the measured resistivities of 37 compounds, and typically 0.85 times."}, "notes": ["Ni and Pd are ordered here on sites with like surroundings, over which a real sample may mix them at random. The resistivity is the ordered model's. Scattering by disorder is left out, and can far outweigh the phonons', so the disordered alloy's may be many times higher.", "The mesh of phonons stands for a supercell 12 Å wide. The electrons' smearing of 0.4 eV, with which the phonons were calculated, can hide a weak charge-density wave. For the sums over the Fermi surface, the phonons and their coupling were interpolated onto a much denser mesh.", "The resistivity that is given without an axis is the inverse of the conductivity's mean over directions, the mean free path is a mean too, and the plasma energy a root mean square.", "Spin fluctuations are left out, and if they are strong here they would add to the resistivity.", "In our tests on 20 superconductors, λ in r²SCAN was typically 1.5 times the value inferred from experiment."], "caution": "Some of these results are doubtful; see the notes after them.", "structure": {"cell": {"a": 4.176, "b": 8.743, "c": 5.499}, "sites": [["Ca", "4d", 0, 0.3015, 0], ["Ni", "2a", 0, 0, 0.2478], ["Pd", "2a", 0, 0, 0.7339], ["Zn", "2b", 0, 0.5, 0.5161]], "relaxed_in": "r²SCAN", "starting_structure": "a calculated one from the Open Quantum Materials Database"}, "values": {"resistivity_300K_microohm_cm": 11, "resistivity_by_axis_300K_microohm_cm": {"a": 7.9, "b": 15, "c": 14}, "resistivity_rise_300K_percent_per_K": 0.35, "resistivity_77K_microohm_cm": 2.0, "resistivity_of_8nm_wire_along_best_of_three_axes_300K_microohm_cm": 15, "current_weighted_mean_free_path_300K_nm": 12, "drude_lifetime_300K_fs": 18, "electronic_thermal_conductivity_by_wiedemann_franz_300K_W_per_m_K": 65, "plasma_energy_eV": 4.9, "plasma_energy_by_axis_eV": {"a": 5.8, "b": 4.2, "c": 4.6}, "root_mean_square_fermi_speed_1e6_m_per_s": 0.63, "states_of_both_spins_at_fermi_level_per_eV_per_atom": 0.47, "electron_phonon_coupling_lambda": 0.24, "transport_electron_phonon_coupling": 0.24, "phonon_energy_below_which_half_of_the_transport_coupling_lies_meV": 14, "phonon_energy_below_which_half_of_the_resistivity_at_77K_lies_meV": 12}, "ground_state": {"method": "r²SCAN", "program": "dft", "energy_above_hull_meV_per_atom": 6, "magnetic_order": "none"}, "notes_on_the_results": {"notes": ["In μΩ cm, the resistivity is 1207 times the transport coupling, λ_tr, over the square of the plasma energy in eV, times 0.97 for how fully 300 K excites the phonons, and times 0.97 for the rest: the current favours the states that scatter least, and the bands change within kT of the Fermi level. The rise with temperature and the value at 77 K are by Ziman's formula, which at 77 K lay 10 to 80% above the full Boltzmann equation in our tests.", "The wire is a square one along a, the best of three directions at right angles, whose walls scatter every electron diffusely. Wires in other directions may differ: in our two tests on cubic metals, they gave up to 7% more in NiAl, and about twice as much in ReO₃.", "The mean free path isn't scaled to the converged plasma energy, and its convergence with the mesh for the Fermi surface wasn't checked. With an eighth of the points on the mesh for the Fermi surface, the resistivity comes out 1% lower, and the wire's differs by under 1%. The full mesh's density of states is within 3% of the converged one. The phonons' own mesh wasn't refined. At q = (0, 0.5, 0.5) and q = (0.5, 0.5, 0) in the reciprocal axes of the cell that is given, where a distortion would double the primitive cell, the phonons are merely interpolated, so an instability there could be missed."]}, "run_times": {"this_property": ["r²SCAN single point, 2 runs (5 atoms): 8 s (120 k-points) and 29 s (864 k-points) on 4 vCPUs (Intel Xeon).", "r²SCAN relaxation (5 atoms, 432 k-points, 2 steps): 19 s on 4 vCPUs (Intel Xeon).", "r²SCAN DFPT electron–phonon coupling with its ground state, Boltzmann resistivity and Eliashberg equations (5 atoms, 432 k-points, 16-point q-mesh, 8,192-point fine k- and q-mesh): 73 min on 60 vCPUs (Intel Xeon).", "Together these used 73 vCPU-hours."]}}